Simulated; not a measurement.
{"formula": "Rb3CePu2S6", "space_group": "C2/m", "property": "electric field gradients and quadrupole couplings", "method": {"name": "r²SCAN+rVV10", "program": "dft", "known_error": "In our tests on 74 crystals, none a known magnet or with a U, 83 quadrupole couplings lay typically 10% from the measured ones, but small ones can be far off, and in four salts with nearly degenerate d orbitals Fe's Mössbauer splittings were mostly 1.6 to 3 times too large."}, "notes": ["The gradients are for atoms at rest. Vzz is the tensor's principal value of largest size. A coupling is the size of eQVzz/h, for the isotope's tabulated quadrupole moment Q (Stone, IAEA, INDC(NDS)-0833, 2021). A site's number counts its element's sites in the structure's order.", "Spin–orbit coupling is left out, which can move the gradients at and beside Ce and Pu. In our tests it moved some heavy elements' by next to nothing, and Bi's in Bi₂Se₃ by over half.", "The gradients are those of the magnetic state, whose order, uneven filling of the orbitals or slight distortion can give a site a gradient or an asymmetry that the structure's symmetry forbids. Where it makes a site's atoms differ, the largest is given. An NQR line leaves out the hyperfine field of that order, which would split it.", "The remaining notes are on the crystal's structure and ground state.", "r²SCAN leaves the 4f electron of trivalent Ce at the Fermi level, which can make an insulator a metal. A partly filled 4f shell has several states in r²SCAN, and a calculation can end in one that is up to 0.1 eV per atom above the lowest.", "A partly filled 5f shell has several states in r²SCAN, and a calculation can end in one that is up to 0.1 eV per atom above the lowest, with another gap and another ranking of the magnetic orders.", "r²SCAN puts the filled 5f levels of plutonium too high and the empty ones too low, so the real gap may be much wider than r²SCAN's.", "r²SCAN+rVV10 can choose the wrong magnetic order, or give one to a crystal that really has none."], "caution": "The crystal's structure or ground state is in some doubt; see the notes after the results.", "values": {"sites": {"Rb1": {"Vzz_1e21_V_per_m2": -5.66, "asymmetry": 0.01, "Vzz_axis": "at 41° to its shortest bond (to S)", "isotope": "87Rb", "quadrupole_coupling_size_MHz": 18.3, "highest_NQR_line_MHz": 9.13}, "Rb2": {"Vzz_1e21_V_per_m2": -5.5, "asymmetry": 0.03, "Vzz_axis": "at 46° to its shortest bond (to S)", "isotope": "87Rb", "quadrupole_coupling_size_MHz": 17.8, "highest_NQR_line_MHz": 8.89}, "Ce": {"Vzz_1e21_V_per_m2": null}, "Pu": {"Vzz_1e21_V_per_m2": null}, "S1": {"Vzz_1e21_V_per_m2": 0.7, "asymmetry": 0.17, "isotope": "33S", "quadrupole_coupling_size_MHz": 1.17, "highest_NQR_line_MHz": 0.588}, "S2": {"Vzz_1e21_V_per_m2": -0.74, "asymmetry": 0.48, "isotope": "33S", "quadrupole_coupling_size_MHz": 1.25, "highest_NQR_line_MHz": 0.647}}}, "structure": {"cell": {"a": 7.228, "b": 12.624, "c": 7.953, "beta": 107.79}, "sites": [["Rb", "2a", 0, 0, 0], ["Rb", "4g", 0, 0.3342, 0], ["Ce", "2d", 0, 0.5, 0.5], ["Pu", "4h", 0, 0.1667, 0.5], ["S", "4i", 0.2267, 0, 0.6964], ["S", "8j", 0.2343, 0.3313, 0.6966]], "relaxed_in": "r²SCAN+rVV10", "starting_structure": "a calculated one from the Alexandria database"}, "ground_state": {"method": "r²SCAN+rVV10", "program": "dft", "energy_above_hull_meV_per_atom": 0, "magnetic_order": "ferromagnetic", "kind_of_order_is_decided_in_this_method": false}, "notes_on_the_results": {"notes": ["In 10²¹ V/m², Vzz comes out as +5.96 (asymmetry 0.09) at Ce and +16.5 (asymmetry 0.07) at Pu. That isn't given as a value, since the f shell may be partly filled, and this calculation can't be relied on for which of its orbitals are filled.", "The remaining notes are on the crystal's structure and ground state.", "The ground state's moments on plutonium are the spins alone, without the orbital moments that spin–orbit coupling brings. The real moments on plutonium, and their order, may be quite different, or they may vanish.", "The magnetic order is undecided, since the states that were compared may fill their orbitals differently."]}, "run_times": {"this_property": ["r²SCAN+rVV10 single point with electric field gradients (12 atoms, 5×5×5 k-mesh, spin-polarised): 1.9 min on 16 vCPUs (Intel Xeon)."]}}